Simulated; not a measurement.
{"formula": "Ni2IrAu", "space_group": "P4/mmm", "property": "optical response and colour of a metal", "method": {"name": "r²SCAN", "program": "dft", "known_error": "In our tests on 21 metals, its reflectance near 633 nm missed the measured one by 4 percentage points in the median, but by 19 to 28 in copper, TiN and AuAl₂, and in an earlier test by 38 in VN."}, "notes": ["The spectrum is that of independent particles, without local fields or spin–orbit coupling. The free electrons' damping isn't calculated, but taken as 0.1 eV. The transitions between bands are smeared by 0.1 eV, and their lifetimes, which would smooth peaks and dips, are left out.", "A reflectance is a flat surface's at normal incidence, and the colour is that of its mirror reflection in daylight. They and ε are means over polarisations. The film is free-standing and has that mean ε, and the sunlight is AM1.5G. The sphere is far smaller than the wavelength, and a value for a range is a mean over photon energy.", "r²SCAN puts the filled d bands of Au too high, so any transitions from them begin too low, in a true metal by some tenths of an eV. These are the figures of the magnetic order that is given, and can change much with that order. The plasma energy and colour can be far off if the moments are false.", "The lowest plasmon is taken as the first energy at which ε₁ rises through zero with an ε₂ under 2, or under 5 if that zero is sharp. The strongest peak of energy loss can lie far higher. Over 8 eV ε₁ often grazes zero, so the plasmon can be many eV wide, and another zero could have counted. Its energy hasn't been tested against measurement.", "The remaining notes are on the crystal's structure and ground state.", "r²SCAN can give a metal moments that are too large, or that the real one lacks, and can choose the wrong order."], "caution": "The crystal's structure or ground state is in some doubt; see the notes after the results.", "structure": {"cell": {"a": 2.71, "c": 7.242}, "sites": [["Ni", "2g", 0, 0, 0.2345], ["Ir", "1c", 0.5, 0.5, 0], ["Au", "1d", 0.5, 0.5, 0.5]], "relaxed_in": "r²SCAN", "starting_structure": "a calculated one from the Alexandria database"}, "values": {"unscreened_plasma_energy_of_free_electrons_eV": 4.91, "least_unscreened_plasma_energy_over_polarisations_eV": 3.71, "polarisation_of_plasmon_and_onset": "across c", "lowest_plasmon_eV": 23.27, "interband_onset_eV": null, "reflectance_percent": {"450 nm": 63, "550 nm": 69, "633 nm": 74, "650 nm": 74}, "permittivity_at_633_nm": {"ε1": -19, "ε2": 24}, "interband_ε2": {"0.5 eV": 139, "0.75 eV": 90, "1 eV": 75, "1.25 eV": 44, "1.5 eV": 41, "2 eV": 22, "3 eV": 13, "5 eV": 5.3}, "plasmonic_quality_−ε1/ε2_at_633_nm": 0.82, "colour_CIELAB": {"L*": 87, "a*": 2, "b*": 5, "C*": 5}, "sunlight_absorbed_by_an_opaque_piece_percent": 27, "daylight_through_a_10_nm_film_percent": 19, "width_of_hyperbolic_range_eV": 0.0, "absorption_of_a_small_sphere_in_water_um2_per_um3": {"400 to 700 nm": 13, "700 to 1350 nm": 2.6}, "mean_interband_ε2_from_800_to_2500_nm": 72}, "ground_state": {"method": "r²SCAN", "program": "dft", "energy_above_hull_meV_per_atom": 88, "magnetic_order": "antiferromagnetic", "kind_of_order_is_decided_in_this_method": false}, "notes_on_the_results": {"notes": ["The free electrons' plasma energy is 4.91 eV (5.4 across c and 3.7 along c). The plasmon is given for light polarised across c, where the crystal conducts best. That polarisation's ε₁ first rises through zero at 6.27 eV, but with an ε₂ of 4.7 that is too damped to count as a plasmon. With such a loss a zero counts only if its width is under a fifth of its energy, and this one's width is 5.33 eV. The lowest zero that is sharp, or has little loss, is the plasmon at 23.27 eV.", "For light polarised across c, the ε₂ of the transitions between bands is already over 1 at 0.3 eV, the lowest energy that is looked at, so no onset is given. A clear window, in which it stays under 1 just above the plasmon, is looked for only where the plasmon lies under 5 eV.", "The absorption of a small sphere of it in water has no strong, clear peak between 0.5 and 5 eV, but rises to 101 μm² per μm³ by 5 eV. The sphere's plasmon needs ε₁ near −3.5 and a small ε₂.", "From 6.57 eV to 8 eV, the highest that is looked at, ε₁ is negative for one polarisation and positive for another, and that is the widest of several such stretches. But to count as hyperbolic it has to be larger in size than ε₂ in both, and no such range is 0.05 eV wide. Within that stretch it comes nearest at 7.72 eV, where ε is −0.64 + 3.8i across c and 0.63 + 4.0i along c.", "The remaining notes are on the crystal's structure and ground state.", "The magnetic order is undecided, since the lowest states are too close to rank with confidence."]}, "run_times": {"this_property": ["r²SCAN single point with independent-particle optics (8 atoms, 1,944 k-points, 972-point k-mesh for the optics, 139 bands, k·p interpolation between the k-points, spin-polarised): 94 s on 16 vCPUs (AMD EPYC)."]}}